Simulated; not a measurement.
{"formula": "ScPd3Si2", "space_group": "C2/m", "property": "plasma frequency and Fermi velocity", "method": {"name": "r²SCAN", "program": "The DFT code and BoltzTraP2 26.3.1", "known_error": "In our tests on 28 metals, its plasma frequencies missed the measured ones by 13% in the median and were mostly too high, most of all in the magnets Fe and FeSn, at 1.7 and 2.6 times the measured."}, "notes": ["BoltzTraP2 interpolated the bands from 4323 irreducible k-points. The sums over the Fermi surface are at 300 K, without spin–orbit coupling. The plasma frequency is Drude's, unscreened. All electrons are taken to have one mean free path λ, which isn't calculated. Correlations that make electrons heavier are left out."], "structure": {"cell": {"a": 16.142, "b": 3.867, "c": 9.635, "beta": 108.63}, "sites": [["Sc", "2a", 0, 0, 0], ["Sc", "4i", 0.1507, 0, 0.6889], ["Pd", "2d", 0, 0.5, 0.5], ["Pd", "4i", 0.0373, 0, 0.324], ["Pd", "4i", 0.2201, 0, 0.389], ["Pd", "4i", 0.3188, 0, 0.0393], ["Pd", "4i", 0.3847, 0, 0.8102], ["Si", "4i", 0.1978, 0, 0.1316], ["Si", "4i", 0.3632, 0, 0.5476], ["Si", "4i", 0.4574, 0, 0.2165]], "relaxed_in": "r²SCAN", "starting_structure": "a calculated one from the Alexandria database"}, "values": {"plasma_frequency_eV": 2.93, "rms_fermi_velocity_1e5_m_per_s": 3.14, "resistivity_times_mean_free_path_1e-16_ohm_m2": 20.5, "lowest_plasma_frequency_eV": 2.42, "highest_plasma_frequency_eV": 3.38, "resistivity_times_mean_free_path_along_best_axis_1e-16_ohm_m2": 15.6, "resistivity_times_mean_free_path_along_worst_axis_1e-16_ohm_m2": 28.2}, "ground_state": {"method": "r²SCAN", "program": "dft", "energy_above_hull_meV_per_atom": 48, "magnetic_order": "none"}, "notes_on_the_results": {"notes": ["The plasma frequency is 3.38 eV along b, 2.92 at 17° from the normal to the bc plane and 2.42 at 17° from c, with a root mean square of 2.93. On their own k-mesh, these sums have 0.53 states per eV and atom at the Fermi level.", "The resistivity times λ is 15.6 × 10⁻¹⁶ Ω m² along b, 21.3 at 11° from the normal to the bc plane and 28.2 at 11° from c, with a harmonic mean of 20.5."]}, "run_times": {"this_property": ["r²SCAN single point with band energies, 16 runs (18 atoms, 180 k-points): from 23 s (bands at 559 k-points) to 62 s (bands at 320 k-points) on 16 vCPUs, summing to 12 min.", "BoltzTraP2, band interpolation and Boltzmann transport, 4 runs (18 atoms, 8 bands): from 2 s (86 irreducible k-points) to 13 s (1,675 irreducible k-points) on 4 vCPUs, summing to 23 s.", "BoltzTraP2, band interpolation and Boltzmann transport (18 atoms, 8 bands, 4,323 irreducible k-points): 43 s on 32 vCPUs (Intel Xeon).", "Together these used 3.5 vCPU-hours."]}}